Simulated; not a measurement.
{"formula": "BaAs", "space_group": "P-62m", "property": "second-order optical susceptibility", "method": {"name": "r²SCAN perturbation theory to third order, for the electrons at low frequency with the ions held, on the structure from r²SCAN+rVV10", "program": "The DFT code, with our own scripts for the figures over directions", "known_error": "The error of these figures isn't known, since our tests against measurement counted no such run."}, "notes": ["The response has local fields but no excitons, and keeps r²SCAN's own gap, which is about 0.6 eV on its k-mesh, though a mesh can miss the band edges."], "caution": "Some of these results are doubtful; see the notes after them.", "structure": {"cell": {"a": 8.707, "c": 6.535}, "sites": [["Ba", "3f", 0.3066, 0, 0], ["Ba", "3g", 0.6424, 0, 0.5], ["As", "2e", 0, 0, 0.3108], ["As", "4h", "1/3", "2/3", 0.1951]], "relaxed_in": "r²SCAN+rVV10", "starting_structure": "a calculated one, made by putting other elements into a structure from the Materials Project or the Crystallography Open Database and relaxing it with the learned potential PET-OMat"}, "values": {"powder_d_pm_per_V": null, "largest_d_with_pump_and_harmonic_polarised_alike_pm_per_V": null}, "ground_state": {"method": "r²SCAN+rVV10", "program": "dft", "energy_above_hull_meV_per_atom": 1, "magnetic_order": "none"}, "notes_on_the_results": {"notes": ["This run failed a check, so its figures are only in these notes, as calculated, and aren't given as values. In r²SCAN+rVV10 the least direct gap is only 0.68 eV, under our limit of 0.7 eV, below which a response of third order depends strongly on the gap, and may not be converged.", "d = χ⁽²⁾/2 in pm/V, with x along a and z along c: d₁₁ = −0.39, and symmetry gives the rest.", "Kurtz and Perry's root mean square over orientations, as for a powder, is 0.27 pm/V. With the pump and its harmonic polarised alike, d reaches 0.39 pm/V, along a.", "The electrons' refractive index at low frequency is 2.543 for light polarised across c and 2.994 along it. Miller's ratio, the powder's d over the cube of the mean susceptibility of 6.30, is 0.001 pm/V. The run bounds its own numerical error at 0.01 pm/V in an entry of d.", "The remaining notes are on the crystal's structure and ground state.", "At its size, the gap in r²SCAN+rVV10 is typically 20 to 40% too narrow, by our tests, and can be under half the real one."]}, "run_times": {"this_property": ["r²SCAN DFPT Raman tensors and χ⁽²⁾ with their ground state (12 atoms, 36 k-points, 175-point k-mesh for the density and further k-points of its own for the field's response): 10 min on 16 vCPUs (AMD EPYC)."]}}